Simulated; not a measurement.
{"formula": "C10H11BrClNO3", "space_group": "P2_1", "property": "orbital make-up of the electronic states", "method": {"name": "r²SCAN+rVV10, with Löwdin's projections of the states", "program": "our DFT code", "known_error": "In our tests on 61 crystals, our DFT code and VASP agreed within 0.05 eV on a centre and 1 point on a share nine times in ten, but another choice of orbitals often changes a share by 10 to 60% of itself, and typically moves a centre by 0.1 eV, or by 0.3 for an early metal's d and 0.7 for a metal's p."}, "notes": ["Our DFT code projects the states on free atoms' orbitals, made orthogonal by Löwdin's method, and our own script averages over energy, so counts and shares are approximate.", "A shell's centre is the mean energy of the middle 80% of its filled states, over all its element's atoms, and its marks are the means around their 10% and 90% points. Its count includes its share of the bonds, so a formally empty shell has one too.", "Energies are from the valence-band top, and states are counted down to −12 eV. A shell may have gaps between its marks, so its centre is a mean and needn't be a level. Weight in a distant band can pull a mark far out, and the centre too.", "The shares of the highest filled and the lowest empty state are means over any states that are degenerate with them. Those within 0.3 eV can differ, since a flatter band nearby can outweigh that state.", "The rest of the states lies in shells that aren't named, such as most elements' outer s, or in no orbital, as between the atoms.", "These states are calculated without spin–orbit coupling, which would split Br 4p.", "The remaining notes are on the crystal's structure and ground state.", "In a crystal of molecules, the gap in r²SCAN+rVV10 was typically 35 to 45% narrower than by G₀W₀ in our tests."], "caution": "Some of these results are doubtful; see the notes after them.", "values": {"filled_shells": {"C 2p": {"electrons_per_atom": 2.7, "centre_eV": -4.98, "lower_mark_eV": -9.2, "upper_mark_eV": -1.3}, "H 1s": {"electrons_per_atom": 0.7, "centre_eV": -5.39, "lower_mark_eV": -9.8, "upper_mark_eV": -1.5}, "O 2p": {"electrons_per_atom": 4.7, "centre_eV": -3.54, "lower_mark_eV": -8.2, "upper_mark_eV": -0.5}, "N 2p": {"electrons_per_atom": 3.6, "centre_eV": -3.9, "lower_mark_eV": -10.2, "upper_mark_eV": -1.1}, "Br 4p": {"electrons_per_atom": 5.0, "centre_eV": -1.94, "lower_mark_eV": -5.2, "upper_mark_eV": -0.4}, "Cl 3p": {"electrons_per_atom": 5.1, "centre_eV": -2.97, "lower_mark_eV": -6.4, "upper_mark_eV": -1.3}}, "shares_within_0.3_eV_of_the_valence_band_top_percent": {"C 2p": 41, "O 2p": 28, "Br 4p": 16, "H 1s": 7, "Cl 3p": 6, "N 2p": 1, "the rest": 2}, "shares_within_0.3_eV_of_the_conduction_band_bottom_percent": {"C 2p": 65, "N 2p": 23, "Cl 3p": 2, "Br 4p": 1, "H 1s": 1, "the rest": 7}, "shares_of_the_highest_filled_state_percent": {"C 2p": 42, "O 2p": 23, "Br 4p": 20, "Cl 3p": 7, "H 1s": 6, "the rest": 2}, "shares_of_the_lowest_empty_state_percent": {"C 2p": 66, "N 2p": 22, "Cl 3p": 2, "Br 4p": 1, "H 1s": 1, "the rest": 8}}, "structure": {"cell": {"a": 8.63, "b": 6.892, "c": 9.043, "beta": 92.43}, "sites": [["C", "2a", 0.0455, 0, 0.2428], ["C", "2a", 0.1087, 0.2062, 0.2436], ["C", "2a", 0.1457, 0.8576, 0.3346], ["C", "2a", 0.1615, 0.7797, 0.0816], ["C", "2a", 0.2356, 0.9829, 0.8617], ["C", "2a", 0.2462, 0.8107, 0.942], ["C", "2a", 0.2637, 0.7966, 0.2236], ["C", "2a", 0.3222, 0.0097, 0.7376], ["C", "2a", 0.3437, 0.6697, 0.8857], ["C", "2a", 0.4192, 0.8593, 0.6992], ["H", "2a", 0.0053, 0.7223, 0.4653], ["H", "2a", 0.0742, 0.5014, 0.7207], ["H", "2a", 0.0597, 0.2832, 0.1467], ["H", "2a", 0.0806, 0.4406, 0.3672], ["H", "2a", 0.1051, 0.6371, 0.0761], ["H", "2a", 0.1591, 0.0969, 0.8973], ["H", "2a", 0.1989, 0.9263, 0.4335], ["H", "2a", 0.2355, 0.2039, 0.2359], ["H", "2a", 0.3211, 0.6613, 0.2551], ["H", "2a", 0.3158, 0.1428, 0.6743], ["H", "2a", 0.3516, 0.9091, 0.2131], ["O", "2a", 0.0444, 0.9259, 0.0943], ["O", "2a", 0.0581, 0.6913, 0.3737], ["O", "2a", 0.067, 0.2996, 0.3761], ["N", "2a", 0.4294, 0.6918, 0.7694], ["Br", "2a", 0.449, 0.3942, 0.4621], ["Cl", "2a", 0.3596, 0.4449, 0.9729]], "relaxed_in": "r²SCAN+rVV10", "starting_structure": "a measured one from the Crystallography Open Database"}, "ground_state": {"method": "r²SCAN+rVV10", "program": "our DFT code", "energy_above_hull_meV_per_atom": 297, "magnetic_order": "none"}, "notes_on_the_results": {"notes": ["What a shell has below the lowest energy that is counted, as in the 2s bands of N, O and F, is left out, so its count can be short. That limit may run through a band here, so the marks and centres of N 2p may depend on it.", "The remaining notes are on the crystal's structure and ground state.", "Its volume ends 6% smaller than in the measured structure from which it began. The calculation leaves out thermal and zero-point expansion."]}, "run_times": {"this_property": ["Our DFT code, r²SCAN+rVV10 single point with density of states (54 atoms, 36 k-points, 336-point k-mesh for the density of states): 2.9 min on 16 vCPUs (Intel Xeon)."]}}